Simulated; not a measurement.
{"series": "Responses to fields and strains: HfO2 with 4 Ce on cation sites, in a cell of 32 formula units, as a (111) film", "what_changes": "the strain", "about": "These values are gathered from the members' own records, and the series may have further members that aren't given here. A pair of members is compared in the methods that have both. The methods disagree on it if two put it in opposite orders, each by more than any stated margin, and it's otherwise too close to tell if one is within that margin. Signs are counted likewise. A percentage is null where the mean size is within the margin. Agreement between methods doesn't show that they're right.", "quantities": [{"quantity": "the polar phase's static permittivity normal to the film", "methods_and_checks": ["DFT, for one domain at 0 K, from structures that the learned potential PET-MAD proposed. Each functional has its own relaxations. Against measurements, the static permittivity of stress-free cells in r²SCAN+rVV10 had errors of −31 to +145% (8 values) in HfO2 and its alloys and −11 to +27% (6 values) in ZrO2 and its alloys."], "members": [{"member": "-2%", "r²SCAN+rVV10": 24.1, "r²SCAN": 25.0, "PBEsol": 25.7, "LDA": 24.3}, {"member": "0%", "r²SCAN+rVV10": 23.5, "r²SCAN": 24.4, "PBEsol": 25.1, "LDA": 23.7}, {"member": "2%", "r²SCAN+rVV10": 24.1, "r²SCAN": 25.1, "PBEsol": 25.6, "LDA": 24.2}], "agreement": {"margin": 0.2, "all methods": {"on_each_member's_sign": {"agree": 3, "disagree": 0}, "on_each_pair's_order": {"agree": 2, "disagree": 0, "too_close_to_tell": 1}}, "r²SCAN against r²SCAN+rVV10": {"on_each_member's_sign": {"agree": 3, "disagree": 0}, "on_each_pair's_order": {"agree": 2, "disagree": 0, "too_close_to_tell": 1}, "mean_difference": 0.933, "mean_absolute_difference_as_percent_of_the_mean_size": 3.9, "mean_absolute_difference_in_changes_between_members_as_percent_of_their_mean_size": 16.7}, "PBEsol against r²SCAN+rVV10": {"on_each_member's_sign": {"agree": 3, "disagree": 0}, "on_each_pair's_order": {"agree": 2, "disagree": 0, "too_close_to_tell": 1}, "mean_difference": 1.57, "mean_absolute_difference_as_percent_of_the_mean_size": 6.6, "mean_absolute_difference_in_changes_between_members_as_percent_of_their_mean_size": 16.7}, "LDA against r²SCAN+rVV10": {"on_each_member's_sign": {"agree": 3, "disagree": 0}, "on_each_pair's_order": {"agree": 2, "disagree": 0, "too_close_to_tell": 1}, "mean_difference": 0.167, "mean_absolute_difference_as_percent_of_the_mean_size": 0.7, "mean_absolute_difference_in_changes_between_members_as_percent_of_their_mean_size": 16.7}}}, {"quantity": "the polar phase's e33, in C/m²", "methods_and_checks": ["DFT, for one domain at 0 K, from structures that the learned potential PET-MAD proposed. Each functional has its own relaxations. Signs are for an axis along the polarisation, as counted from the fluorite structure. This quantity wasn't checked against measurements in HfO2 or ZrO2."], "members": [{"member": "-2%", "r²SCAN+rVV10": -1.89, "r²SCAN": -1.66, "PBEsol": -1.77, "LDA": -1.98}, {"member": "0%", "r²SCAN+rVV10": -1.51, "r²SCAN": -1.36, "PBEsol": -1.4, "LDA": -1.52}, {"member": "2%", "r²SCAN+rVV10": -1.54, "r²SCAN": -1.68, "PBEsol": -1.44, "LDA": -1.38}], "agreement": {"margin": 0.015, "all methods": {"on_each_member's_sign": {"agree": 3, "disagree": 0}, "on_each_pair's_order": {"agree": 1, "disagree": 2}}, "r²SCAN against r²SCAN+rVV10": {"on_each_member's_sign": {"agree": 3, "disagree": 0}, "on_each_pair's_order": {"agree": 2, "disagree": 1}, "mean_difference": 0.08, "mean_absolute_difference_as_percent_of_the_mean_size": 10.5, "mean_absolute_difference_in_changes_between_members_as_percent_of_their_mean_size": 97.4}, "PBEsol against r²SCAN+rVV10": {"on_each_member's_sign": {"agree": 3, "disagree": 0}, "on_each_pair's_order": {"agree": 3, "disagree": 0}, "mean_difference": 0.11, "mean_absolute_difference_as_percent_of_the_mean_size": 6.7, "mean_absolute_difference_in_changes_between_members_as_percent_of_their_mean_size": 5.3}, "LDA against r²SCAN+rVV10": {"on_each_member's_sign": {"agree": 3, "disagree": 0}, "on_each_pair's_order": {"agree": 2, "disagree": 1}, "mean_difference": 0.02, "mean_absolute_difference_as_percent_of_the_mean_size": 5.3, "mean_absolute_difference_in_changes_between_members_as_percent_of_their_mean_size": 65.8}}}, {"quantity": "the polar phase's d33 with its plane clamped, in pm/V", "methods_and_checks": ["DFT, for one domain at 0 K, from structures that the learned potential PET-MAD proposed. Each functional has its own relaxations. Signs are for an axis along the polarisation, as counted from the fluorite structure. This quantity wasn't checked against measurements in HfO2 or ZrO2."], "members": [{"member": "-2%", "r²SCAN+rVV10": -3.36, "r²SCAN": -3.96, "PBEsol": -3.36, "LDA": -2.69}, {"member": "0%", "r²SCAN+rVV10": -2.17, "r²SCAN": -2.55, "PBEsol": -2.03, "LDA": -1.57}, {"member": "2%", "r²SCAN+rVV10": -1.33, "r²SCAN": -1.85, "PBEsol": -1.02, "LDA": -0.52}], "agreement": {"margin": 0.05, "all methods": {"on_each_member's_sign": {"agree": 3, "disagree": 0}, "on_each_pair's_order": {"agree": 3, "disagree": 0}}, "r²SCAN against r²SCAN+rVV10": {"on_each_member's_sign": {"agree": 3, "disagree": 0}, "on_each_pair's_order": {"agree": 3, "disagree": 0}, "mean_difference": -0.5, "mean_absolute_difference_as_percent_of_the_mean_size": 21.9, "mean_absolute_difference_in_changes_between_members_as_percent_of_their_mean_size": 10.8}, "PBEsol against r²SCAN+rVV10": {"on_each_member's_sign": {"agree": 3, "disagree": 0}, "on_each_pair's_order": {"agree": 3, "disagree": 0}, "mean_difference": 0.15, "mean_absolute_difference_as_percent_of_the_mean_size": 6.6, "mean_absolute_difference_in_changes_between_members_as_percent_of_their_mean_size": 15.3}, "LDA against r²SCAN+rVV10": {"on_each_member's_sign": {"agree": 3, "disagree": 0}, "on_each_pair's_order": {"agree": 3, "disagree": 0}, "mean_difference": 0.693, "mean_absolute_difference_as_percent_of_the_mean_size": 30.3, "mean_absolute_difference_in_changes_between_members_as_percent_of_their_mean_size": 10.3}}}, {"quantity": "the tetragonal phase's static permittivity normal to the film, with its fourfold axis at about 55° to the film's normal", "methods_and_checks": ["DFT, for one domain at 0 K, from structures that the learned potential PET-MAD proposed. Each functional has its own relaxations. Against measurements, the static permittivity of stress-free cells in r²SCAN+rVV10 had errors of −31 to +145% (8 values) in HfO2 and its alloys and −11 to +27% (6 values) in ZrO2 and its alloys."], "members": [{"member": "-2%", "note": "In every method the tetragonal cell has distorted with the cell's own period, and only 7 to 54% of the Hf and Zr that could have eight bonds keep them. That can halve its permittivity.", "r²SCAN+rVV10": 23.6, "r²SCAN": 21.8, "PBEsol": 22.8, "LDA": 36.1}, {"member": "0%", "note": "In every method the tetragonal cell has distorted with the cell's own period, and only 21% of the Hf and Zr that could have eight bonds keep them. That can halve its permittivity.", "r²SCAN+rVV10": 26.3, "r²SCAN": 27.6, "PBEsol": 28.5, "LDA": 26.5}, {"member": "2%", "note": "In every method the tetragonal cell has distorted with the cell's own period, and only 21 to 29% of the Hf and Zr that could have eight bonds keep them. That can halve its permittivity.", "r²SCAN+rVV10": 25.2, "r²SCAN": 25.9, "PBEsol": 27.1, "LDA": 27.0}], "agreement": {"margin": 0.3, "all methods": {"on_each_member's_sign": {"agree": 3, "disagree": 0}, "on_each_pair's_order": {"agree": 0, "disagree": 3}}, "r²SCAN against r²SCAN+rVV10": {"on_each_member's_sign": {"agree": 3, "disagree": 0}, "on_each_pair's_order": {"agree": 3, "disagree": 0}, "mean_difference": 0.0667, "mean_absolute_difference_as_percent_of_the_mean_size": 5.1, "mean_absolute_difference_in_changes_between_members_as_percent_of_their_mean_size": 114.8}, "PBEsol against r²SCAN+rVV10": {"on_each_member's_sign": {"agree": 3, "disagree": 0}, "on_each_pair's_order": {"agree": 3, "disagree": 0}, "mean_difference": 1.1, "mean_absolute_difference_as_percent_of_the_mean_size": 6.5, "mean_absolute_difference_in_changes_between_members_as_percent_of_their_mean_size": 111.1}, "LDA against r²SCAN+rVV10": {"on_each_member's_sign": {"agree": 3, "disagree": 0}, "on_each_pair's_order": {"agree": 0, "disagree": 3}, "mean_difference": 4.83, "mean_absolute_difference_as_percent_of_the_mean_size": 19.3, "mean_absolute_difference_in_changes_between_members_as_percent_of_their_mean_size": 455.6}}}]}